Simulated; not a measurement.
{"formula": "Nb2AlC", "space_group": "P6_3/mmc", "property": "vacancy", "of": {"defect": "Al vacancy", "charge": 0}, "method": {"name": "r²SCAN supercell, relaxed in a fixed cell", "program": "dft", "known_error": "In 25 pure metals the vacancy's energy was 0.3 eV from the measured one on average and up to 1.1 eV off; no alloy or metallic compound was checked, and of magnetic compounds only two oxides, whose O vacancies were 0.3 and 0.9 eV too high."}, "notes": ["It is in a supercell of 72 atoms that repeats every 9.3 Å.", "In the compound the chemical potential of Al is at most its element's, and wherever it is lower, the vacancy costs less by as much."], "values": {"formation_energy_with_its_atom_put_in_its_element_eV": 3.25, "the_same_with_no_atom_moved_eV": 3.38, "element_as": "fcc Al (space group Fm-3m)", "change_of_net_moment_muB": 0.0}, "structure": {"cell": {"a": 3.104, "c": 13.954}, "sites": [["Nb", "4f", "1/3", "2/3", 0.5894], ["Al", "2c", "1/3", "2/3", 0.25], ["C", "2a", 0, 0, 0]], "relaxed_in": "r²SCAN", "starting_structure": "a calculated one from the Materials Project"}, "ground_state": {"method": "r²SCAN", "program": "dft", "energy_above_hull_meV_per_atom": 1, "magnetic_order": "none"}, "notes_on_the_results": {"notes": ["Relaxing moves the nearest atoms: 6 Nb by under 0.01 Å on average; 6 Al by 0.05 Å inwards on average.", "A learned potential (PET-OMat) gave DFT its first guess, and found no other low minimum by pushing the atoms around this vacancy."]}, "run_times": {"this_property": ["The learned potential PET-OMat, relaxations of a supercell with a vacancy (71 atoms, 1 defect position): 29 s on 16 vCPUs (Intel Xeon).", "r²SCAN relaxation in a fixed cell, 2 runs (18 k-points, 5 steps): 41 s (71 atoms) and 41 s (72 atoms) on 16 vCPUs (AMD EPYC).", "r²SCAN single point, 4 runs (71 atoms): from 29 s (18 k-points) to 90 s (245 k-points) on 16 vCPUs (AMD EPYC), summing to 3.7 min.", "r²SCAN single point, 2 runs (8 atoms): 4 s (162 k-points) and 12 s (2,205 k-points) on 4 vCPUs (AMD EPYC).", "Together these used 90 vCPU-minutes.", "Its runs, timed or not, include those on the perfect crystal, but not any shared ones behind its element's energy."]}}